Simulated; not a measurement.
{"formula": "RbAuInCl6", "space_group": "C2", "property": "effective masses", "method": {"name": "r²SCAN+rVV10 without spin–orbit coupling or phonons, as the bare bands' conductivity masses, averaged over each edge's carriers at 300 K", "program": "The DFT code and BoltzTraP2 26.3.1"}, "notes": ["A carrier's mass is the harmonic mean over directions.", "The distance to the next band is the least at one k-point, among the states within 0.1 eV of the edge.", "The masses are averaged over magnetic domains.", "Spin–orbit coupling on its heavy atoms can change the masses markedly.", "The moments are held in their order, which a real crystal may have lost at 300 K. Another order, even of nearly the same energy, can halve or double a heavy mass.", "Values are capped at 50 mₑ. A heavier mass is only rough, and the interpolation's noise can make it far too light.", "The remaining notes are on the crystal's structure and ground state.", "Without a U, the gap in r²SCAN+rVV10 of a compound with moments on an open d shell can be several times too narrow.", "r²SCAN+rVV10 can choose the wrong magnetic order, or give one to a crystal that really has none."], "caution": "Some of these results are doubtful; see the notes after them.", "values": {"electron_mass_mₑ": 15, "electron_masses_by_direction_mₑ": {"along b": 9.6, "at 15° from [101]": 17, "at 13° from [10−1]": 26}, "electron_density_of_states_mass_mₑ": 8.4, "effective_density_of_conduction_states_at_300_K_per_cm3": 6.1e+20, "distance_to_the_next_conduction_band_of_its_spin_eV": 1.8, "hole_mass_mₑ": 24, "hole_masses_by_direction_mₑ": {"along b": 14, "at 2° from the normal to the bc plane": 29, "at 2° from c": "over 50"}, "hole_density_of_states_mass_mₑ": 14, "effective_density_of_valence_states_at_300_K_per_cm3": 1.2e+21, "distance_to_the_next_valence_band_of_its_spin_eV": 0.86}, "structure": {"cell": {"a": 7.19, "b": 10.786, "c": 7.04, "beta": 96.99}, "sites": [["Rb", "2a", 0, 0, 0], ["Au", "2b", 0, 0.7088, 0.5], ["In", "2b", 0, 0.3565, 0.5], ["Cl", "4c", 0.1245, 0.5427, 0.7123], ["Cl", "4c", 0.1609, 0.2235, 0.7461], ["Cl", "4c", 0.2, 0.866, 0.672]], "relaxed_in": "r²SCAN+rVV10", "starting_structure": "a calculated one from the Alexandria database"}, "ground_state": {"method": "r²SCAN+rVV10", "program": "dft", "energy_above_hull_meV_per_atom": 87, "magnetic_order": "antiferromagnetic", "kind_of_order_is_decided_in_this_method": false}, "notes_on_the_results": {"notes": ["Holes: 13.6 mₑ along b, 29.1 at 2° from the normal to the bc plane and 59 at 2° from c, with a harmonic mean of 24.0. Their density-of-states mass, with all bands and valleys, is 13.5 mₑ. At the edge's own wavevector, the next band of its spin lies 0.96 eV lower. Among the states within 0.1 eV of the edge, that vertical distance falls to about 0.86 eV.", "The gap of these bands, 0.79 eV, is well under HSE06's, 1.75, so their edges may be other states than the real ones, or have other shapes.", "The magnetic cell is twice as large as the crystal's primitive cell. That folds the bands, so the next band can be the same one, brought from another wavevector.", "The remaining notes are on the crystal's structure and ground state.", "The magnetic order is undecided, since the lowest states are too close to rank with confidence.", "The gap depends on the order: in r²SCAN+rVV10 and on the same k-points, another state, with a net moment of 1.0 μB per formula unit, has a gap that is 0.09 eV narrower."], "on_the_method": {"known_error": "We have no test on magnets or on bands as narrow as its electrons' and holes', whose masses depend strongly on the functional, and whose real carriers often hop as small polarons."}}, "run_times": {"this_property": ["r²SCAN+rVV10 single point with band energies, 5 runs (18 atoms, 90 k-points, spin-polarised): from 49 s (bands at 1 k-point) to 1.7 min (bands at 320 k-points) on 16 vCPUs, summing to 6.6 min.", "BoltzTraP2, band interpolation and Boltzmann transport (18 atoms, 4 bands, 212 irreducible k-points): 2 s on 4 vCPUs (Intel Xeon).", "Together these used 1.8 vCPU-hours."]}}